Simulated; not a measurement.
{"formula": "YbTaF7", "space_group": "P2_1/m", "property": "Bader charges", "method": {"name": "r²SCAN, with Bader's analysis of the density", "program": "our DFT code", "known_error": "In our tests on over 100 crystals, our DFT code's and VASP's mean charges of an element differed by 0.01 e in the median, and by about 0.3 e at most, in perchlorates, where our DFT code's match a calculation with all the electrons."}, "notes": ["A Bader charge is not an oxidation state: in a salt it's usually smaller, and in an alloy it also counts how the atoms share the space.", "Our own script averages the atoms' charges, and gives any maximum of the density on a bond between two like atoms of a non-metal or metalloid to those atoms.", "The values leave out spin–orbit coupling.", "The remaining notes are on the crystal's structure and ground state.", "r²SCAN binds trivalent Yb too weakly, by about 0.6 eV for each Yb atom beyond its usual error, and divalent YbCl₂ by 0.4, in our tests against measurement.", "r²SCAN puts ytterbium's filled 4f states too high, so the real gap may be much wider than r²SCAN's.", "The ground state's two gaps alone don't show whether spin–orbit coupling has inverted the bands.", "With spin–orbit coupling a gap in r²SCAN is usually too narrow, unless the bands are inverted, so it needn't be nearer the real one than the gap without."], "structure": {"cell": {"a": 4.766, "b": 7.025, "c": 6.499, "beta": 94.09}, "sites": [["Yb", "2e", 0.0301, 0.25, 0.3174], ["Ta", "2e", 0.4746, 0.25, 0.7805], ["F", "2e", 0.1702, 0.25, 0.961], ["F", "2e", 0.6019, 0.25, 0.4953], ["F", "2e", 0.6662, 0.25, 0.0609], ["F", "4f", 0.1913, 0.074, 0.6325], ["F", "4f", 0.312, 0.5167, 0.2177]], "relaxed_in": "r²SCAN", "starting_structure": "a guess, made by putting other elements into another crystal's structure, and relaxing or resizing it with learned potentials"}, "values": {"mean_charges_e": {"Yb": 1.89, "Ta": 3.21, "F": -0.73}, "mean_basin_volumes_Å3": {"Yb": 13.9, "Ta": 8.8, "F": 12.2}}, "ground_state": {"method": "r²SCAN", "program": "our DFT code", "energy_above_hull_meV_per_atom": 0, "magnetic_order": "none"}, "run_times": {"this_property": ["Our DFT code, r²SCAN single point with Bader charges (18 atoms, 200 k-points): 15 s on 16 vCPUs (Intel Xeon)."]}}